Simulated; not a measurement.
{"formula": "Rb2BO2(OH)", "space_group": "Pnma", "property": "refractive index and optical absorption", "method": {"name": "r²SCAN by independent particles, moved to HSE06's gap, without excitons, local fields, phonons or spin–orbit coupling", "program": "dft", "known_error": "In our tests on 54 crystals with direct gaps over 1.2 eV, it missed the refractive index measured below the gap by 3% on average, while Abbe numbers were about a quarter too high, and absorption near the edge was often only half the measured."}, "notes": ["The remaining notes are on the crystal's structure and ground state.", "The gap in r²SCAN is typically 20 to 30% too narrow, by our tests."], "values": {"refractive_index_at_long_wavelengths": 1.55, "electronic_permittivity": 2.39, "refractive_index_at_589_nm": 1.56, "refractive_index_at_589_nm_by_polarisation": {"along a": 1.57, "along b": 1.53, "along c": 1.58}, "birefringence_at_long_wavelengths": 0.047, "birefringence_at_589_nm": 0.049, "abbe_number": 63, "onset_of_direct_absorption_at_1_per_μm_eV": 5.74, "onset_above_band_gap_eV": 0.83, "onset_of_direct_absorption_at_10_per_μm_eV": 7.66, "direct_absorption_at_589_nm_per_μm": 0, "efficiency_of_an_ideal_solar_cell_0.5_μm_thick_by_direct_absorption_percent": 0.0}, "structure": {"cell": {"a": 9.387, "b": 4.394, "c": 10.964}, "sites": [["Rb", "4c", 0.0658, 0.25, 0.1167], ["Rb", "4c", 0.166, 0.25, 0.4408], ["H", "4c", 0.4334, 0.25, 0.7702], ["B", "4c", 0.1529, 0.25, 0.7538], ["O", "4c", 0.0227, 0.25, 0.68], ["O", "4c", 0.1394, 0.25, 0.8765], ["O", "4c", 0.276, 0.25, 0.6895]], "relaxed_in": "r²SCAN", "starting_structure": "a guess, made by putting other elements into another crystal's structure, and relaxing or resizing it with learned potentials"}, "ground_state": {"method": "r²SCAN", "program": "dft", "energy_above_hull_meV_per_atom": 0, "magnetic_order": "none"}, "notes_on_the_results": {"notes": ["Every transition is moved up by 1.07 eV, which makes the least direct gap 4.91 eV, as in HSE06. That is also its band gap.", "The transition across r²SCAN's least direct gap, at Γ, is weak: its Kane energy 2|p|²/m is 0.03 eV, as a mean over polarisations (0.08 along a, 0.00 along b and 0.00 along c). That is summed over the 2 transitions within about 0.03 eV of the lowest. The first transition at that point whose mean Kane energy is 1 eV or more lies 1.28 eV higher.", "Direct absorption that is under 1 per μm, but can still matter in a thick piece, begins at the least direct gap of 4.91 eV.", "Some polarisation reaches 1 per μm at 5.68 eV, and at 6.35 eV all of them do, a spread of 0.67 eV. By axis, it is first reached at 5.68 eV along a, 6.35 eV along b and 6.18 eV along c.", "Up to 12 eV, the mean ε₂, smoothed by 0.1 eV, has 5 peaks, of which the lowest in energy and the most prominent are 1.4 at 8.4 eV, 1.9 at 9.1 eV, 2.0 at 9.9 eV and 2.0 at 10.7 eV.", "The onsets share the error of HSE06's gap. In our tests on crystals other than halides to which it gave 4 to 6 eV, HSE06 missed 14 measured band gaps by 0.4 eV on average, nearly always too narrow, and 28 edges of absorption by as much, either way."]}, "run_times": {"this_property": ["HSE06 single point with band energies (28 atoms, 12 k-points, bands at 4 k-points): 17 s on 16 vCPUs (AMD EPYC).", "r²SCAN single point with independent-particle optics (28 atoms, 40 k-points, 20-point k-mesh for the optics, 173 bands, k·p interpolation between the k-points): 69 s on 4 vCPUs (AMD EPYC).", "r²SCAN single point with independent-particle optics (28 atoms, 40 k-points, 1 k-point for the optics, 52 empty bands): 26 s on 4 vCPUs (AMD EPYC).", "Together these used 11 vCPU-minutes."]}}